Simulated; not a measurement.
{"formula": "Cs2Ac2ZrSe6", "space_group": "C2/m", "property": "point defect", "of": {"defect": "Hf on Ac's site"}, "method": {"name": "HSE06 supercell at one k-point, with the atoms held where r²SCAN+rVV10 left them after a search in PBEsol, and corrected for its size", "program": "VASP 6.6.1, with our DFT code for the band gap and the permittivities, and pydefect 0.10.1 for the correction", "known_error": "Twenty donors' levels were 0.13 eV from measured ones on average, but the eight deeper than 0.1 eV were 0.3 off and the worst 1.2."}, "notes": ["Charges from +2 to −1 were calculated, in a supercell of 55 atoms whose images lie 12.9 Å apart. There, at one mean-value k-point, away from Γ, VASP relaxed twelve defect structures with PBEsol, and then, with r²SCAN+rVV10, the best at each charge that the defect held. A relaxation stops, often at its first step in the second functional, once it is predicted to gain under 4 meV more in the first or 8 meV in the second, and that gain is counted. One that runs out of steps may have up to 50 meV left. The size correction (after Kumagai and Oba) uses a static permittivity of 6.8 to 16.9 by axis.", "Only the nearest neighbours are listed, so longer bonds may be left out.", "Spin–orbit coupling is left out, though it is strong in the 5d shell of Hf, so any level or spin that involves that shell is less sure.", "The remaining notes are on the crystal's structure and ground state.", "The gap in r²SCAN+rVV10 is typically 20 to 30% too narrow, by our tests.", "With spin–orbit coupling a gap in r²SCAN+rVV10 is usually too narrow, so it needn't be nearer the real one than the gap without."], "caution": "Some of these results are doubtful; see the notes after them.", "values": {"host_band_gap_eV": 2.68, "stable_charges": [1, 0], "further_charges_may_be_stable": true, "transition_levels": [{"charges": "+1/0", "above_valence_band_eV": null, "below_conduction_band_eV": null}]}, "structure": {"cell": {"a": 7.598, "b": 12.943, "c": 8.81, "beta": 107.26}, "sites": [["Cs", "4g", 0, 0.174, 0], ["Ac", "4h", 0, 0.334, 0.5], ["Zr", "2c", 0, 0, 0.5], ["Se", "4i", 0.2288, 0, 0.3124], ["Se", "8j", 0.2149, 0.149, 0.6884]], "relaxed_in": "r²SCAN+rVV10", "starting_structure": "a calculated one from the Alexandria database"}, "ground_state": {"method": "r²SCAN+rVV10", "program": "our DFT code", "energy_above_hull_meV_per_atom": 68, "magnetic_order": "none"}, "notes_on_the_results": {"notes": ["VASP then ran HSE06 on four of the defect's structures and on the perfect cell, with the atoms held. Those are the states that were stable in r²SCAN or might become so, with any other spin that lay lowest in PBEsol but that neither of the two could hold, and the hybrid hasn't tested any other charge. The valence-band top is the perfect cell's highest level, moved by r²SCAN's step from its k-point to the true top, and the gap of 2.7 eV is HSE06's by our DFT code. These values leave out spin–orbit coupling, which narrows the ground state's gap by 0.14 eV.", "As the Fermi level rises through the gap, the defect's charge goes from +1 to 0. (+1/0) isn't settled: at a charge of 0, the study in r²SCAN, with self-interaction taken out, traps its electron, and the hybrid binds it less than that study does, and by under 0.6 eV if at all, on a structure from that study. It isn't known whether the defect can turn negative.", "Counting from the valence-band top, the study from r²SCAN+rVV10's energies, in the same gap, has (+1/0) at 2.32 eV. That study's energy at a charge of 0 isn't plain r²SCAN's, whose self-interaction tends to spread a carrier. The trapped electron's energy is taken from its orbital, as calculated in the same structure without that carrier.", "At a charge of +1, it has 6 Se at 2.71 to 2.76 Å, where Ac had 6 Se at 3.10 Å.", "With self-interaction taken out, the study in r²SCAN traps an electron 0.37 eV from the conduction-band bottom, at a charge of 0. Methods can differ by half an eV or more on such a carrier, even on one structure.", "Where Hf has a partly filled d or f shell, its levels are less sure, since its structures and spins come from semilocal functionals, and a hybrid too can misplace such a shell. At a charge of −1 the extra electrons spread widely from each of the search's usual starting structures that settled in PBEsol, whose conduction band lies too low. So four distorted starting structures were relaxed again at a k-point where that band lies 0.07 eV higher. None gave a settled structure with those electrons localised in the gap. A DX centre isn't ruled out.", "These further numbers aren't settled. A state at a charge of 0 isn't counted, since a carrier is bound less than in r²SCAN with its self-interaction taken out. If it is counted, then by HSE06's own states, at +2, +1 and 0, (+1/0) lies 0.16 eV below the conduction-band bottom.", "No starting structure put a second electron into the first one's distortion, so a state with two may lie lower than any here, which would deepen its level or add one.", "HSE06 often makes so wide a gap too narrow, by a few tenths of an eV or, in the widest, by over 2 eV, so levels may lie further from one edge or both than is given, and one just inside the true gap may be missed."]}, "run_times": {"this_property": ["Our DFT code, r²SCAN single point, 2 runs (11 atoms): 26 s (3×3×3 k-mesh) and 26 s (100 k-points) on 4 vCPUs.", "Our DFT code, r²SCAN single point with band energies (11 atoms, 3×3×3 k-mesh, bands at 77 k-points): 9 s on 16 vCPUs (AMD EPYC).", "Our DFT code, r²SCAN single point with band energies, 2 runs (11 atoms): 16 s (3×3×3 k-mesh, bands at 10 k-points) and 47 s (48 k-points, bands at 4 k-points) on 4 vCPUs.", "Our DFT code, HSE06 single point with band energies (11 atoms, 3×3×3 k-mesh, bands at 3 k-points): 99 s on 32 vCPUs (AMD EPYC).", "Our DFT code, r²SCAN DFPT Γ-point phonons, permittivity and Born charges with their ground state (11 atoms, 45 k-points, 144-point k-mesh for the field's response in a reduced basis): 19 min on 16 vCPUs (Intel Xeon).", "pydefect, finite-size charge corrections, 21 runs: 2 to 5 s each on 4 vCPUs, summing to 54 s.", "Its runs, timed or not, include those on the perfect crystal, and the semilocal search for the defect's structures."]}}